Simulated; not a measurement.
{"formula": "Rb2Te3", "space_group": "Pnma", "property": "point defect", "of": {"defect": "O on Te's site", "site": ["Te", "4c", 0.2413, 0.25, 0.7822]}, "method": {"name": "HSE06 supercell at one k-point, with the atoms held where r²SCAN+rVV10 left them after a search in PBEsol, and corrected for its size", "program": "VASP 6.6.1, with our DFT code for the band gap and the permittivities, and pydefect 0.10.1 for the correction", "known_error": "This sort of defect wasn't checked systematically, but donors' levels deeper than 0.1 eV were 0.3 eV from measured ones on average, and anion vacancies' 0.5 eV; it binds localised holes less deeply than our study in r²SCAN, by up to 2 eV in the widest gaps."}, "notes": ["Charges from +2 to −2 were calculated, in a supercell of 60 atoms whose images lie 10.6 Å apart. There, at one mean-value k-point, away from Γ, VASP relaxed 20 defect structures with PBEsol, and then, with r²SCAN+rVV10, the best at each charge that the defect held. A relaxation stops, often at its first step in the second functional, once it is predicted to gain under 4 meV more in the first or 8 meV in the second, and that gain is counted. One that runs out of steps may have up to 50 meV left. The size correction (after Kumagai and Oba) uses a static permittivity of 5.3 to 17.6 by axis. Of three sites it is on the one that is lowest at a charge of 0, by 0.09 and 0.57 eV in PBEsol. Its other charges were started only there, and on another site its levels may differ.", "An electron that might trap itself beside it wasn't sought.", "The remaining notes are on the crystal's structure and ground state.", "Without spin–orbit coupling, a narrow gap in r²SCAN+rVV10 of a compound of Sb, Te, Hg or Tl can be too wide as well as too narrow."], "caution": "Some of these results are doubtful; see the notes after them.", "values": {"stable_charges": null, "transition_levels": null}, "structure": {"cell": {"a": 16.203, "b": 10.618, "c": 4.646}, "sites": [["Rb", "8d", 0.1234, 0.0314, 0.2188], ["Te", "4c", 0.0139, 0.25, 0.7024], ["Te", "4c", 0.2413, 0.25, 0.7822], ["Te", "4c", 0.376, 0.25, 0.1744]], "relaxed_in": "r²SCAN+rVV10", "starting_structure": "a measured one from the Crystallography Open Database"}, "ground_state": {"method": "r²SCAN+rVV10", "program": "our DFT code", "energy_above_hull_meV_per_atom": 0, "magnetic_order": "none"}, "notes_on_the_results": {"notes": ["VASP then ran HSE06 on five of the defect's structures and on the perfect cell, with the atoms held. Those are the states that were stable in r²SCAN or might become so, and the hybrid hasn't tested any other charge. The valence-band top is the perfect cell's highest level, moved by r²SCAN's step from its k-point to the true top, and the gap of 1.4 eV is HSE06's by our DFT code. These values leave out spin–orbit coupling, which hardly changes the ground state's gap.", "Its levels in HSE06 aren't settled, since the study in r²SCAN, with self-interaction taken out, traps a hole on it, and the hybrid binds it less than that study does, and by under 0.6 eV if at all, on a structure from that study.", "Counting from the valence-band top, the study from r²SCAN+rVV10's energies, in the same gap, has (+1/0) at 0.35 eV; (0/−2) at 1.07 eV. That study's energy at a charge of +1 isn't plain r²SCAN's, whose self-interaction tends to spread a carrier. The trapped hole's energy is taken from its orbital, as calculated in the same structure without that carrier.", "These further numbers aren't settled. By HSE06's own states, at +1, 0, −1 and −2, (+1/0) lies 0.10 eV above the valence-band top, and (0/−2) lies 0.16 eV below the conduction-band bottom."]}, "run_times": {"this_property": ["Our DFT code, r²SCAN single point, 2 runs (20 atoms): 14 s (16 k-points) and 23 s (48 k-points) on 4 vCPUs.", "Our DFT code, r²SCAN single point with band energies, 4 runs (20 atoms, 36 k-points): from 42 s (bands at 4 k-points) to 93 s (bands at 19 k-points) on 4 vCPUs, summing to 5.1 min.", "Our DFT code, HSE06 single point with band energies (20 atoms, 10 k-points, bands at 4 k-points): 2.5 min on 32 vCPUs (Intel Xeon).", "Our DFT code, r²SCAN single point with band energies (20 atoms, 30 k-points, bands at 4 k-points): 60 s on 4 vCPUs (Intel Xeon).", "Our DFT code, r²SCAN DFPT Γ-point phonons, permittivity and Born charges with their ground state (20 atoms, 36 k-points, 108-point k-mesh for the density and further k-points of its own for the field's response): 11 min on 16 vCPUs (Intel Xeon).", "pydefect, finite-size charge corrections, 50 runs: 2 to 12 s each on 4 vCPUs (AMD EPYC), summing to 4.1 min.", "Its runs, timed or not, include those on the perfect crystal, and the semilocal search for the defect's structures."]}}